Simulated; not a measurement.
{"formula": "Ti2NiRhSb2", "space_group": "R3m", "property": "Mössbauer parameters", "of": {"nucleus": "121Sb"}, "method": {"name": "r²SCAN", "program": "dft", "known_error": "In our tests its isomer shifts missed 16 measured ones by 0.5 mm/s on average, and its quadrupole couplings missed 83 measured ones of various elements, three of them Sb's, by 10% in the median."}, "notes": ["The parameters are for atoms at rest. Velocities are for the γ ray of 37.13 keV. The coupling is eQVzz, for the ground level's tabulated quadrupole moment Q of −543 mb (Stone, IAEA, INDC(NDS)-0833, 2021). A site's number counts its element's sites in the structure's order.", "The hyperfine field rests on the calculated magnetic order, leaves out its orbital and dipolar parts, and isn't given as a value. At Sb in Pd₂MnSb it was 15% too large (Phys. Rev. C 13, OSTI 7362589).", "The isomer shift is against InSb, from the density at the nucleus by a straight line that is fitted to the measured shifts of 16 sites. In our tests that line put InSb itself at +0.47 mm/s, and not at zero. How well it ranks similar crystals hasn't been tested.", "Spin–orbit coupling is left out, which can move the gradients at and beside Sb. In our tests it moved some heavy elements' by next to nothing, and Bi's in Bi₂Se₃ by over half.", "The gradients are those of the magnetic state, whose order, uneven filling of the orbitals or slight distortion can give a site a gradient or an asymmetry that the structure's symmetry forbids.", "The remaining notes are on the crystal's structure and ground state.", "r²SCAN can give a metal moments that are too large, or that the real one lacks, and can choose the wrong order."], "caution": "The crystal's structure or ground state is in some doubt; see the notes after the results.", "structure": {"cell": {"a": 4.242, "c": 20.98}, "sites": [["Ti", "3a", 0, 0, 0], ["Ti", "3a", 0, 0, 0.4972], ["Ni", "3a", 0, 0, 0.1211], ["Rh", "3a", 0, 0, 0.6253], ["Sb", "3a", 0, 0, 0.244], ["Sb", "3a", 0, 0, 0.7511]], "relaxed_in": "r²SCAN", "starting_structure": "a calculated one, made by putting other elements into a structure from the Materials Project or the Crystallography Open Database and relaxing it with the learned potential PET-OMat"}, "values": {"sites": {"Sb1": {"isomer_shift_mm_per_s": 2.61, "quadrupole_coupling_mm_per_s": -1.4, "Vzz_1e21_V_per_m2": 3.2, "asymmetry": 0, "Vzz_axis": "along c (towards a neighbouring Ni)", "contact_hyperfine_field_T": null}, "Sb2": {"isomer_shift_mm_per_s": 2.79, "quadrupole_coupling_mm_per_s": 1.19, "Vzz_1e21_V_per_m2": -2.72, "asymmetry": 0, "Vzz_axis": "along c (towards a neighbouring Rh)", "contact_hyperfine_field_T": null}}, "mean_isomer_shift_mm_per_s": 2.7}, "ground_state": {"method": "r²SCAN", "program": "dft", "energy_above_hull_meV_per_atom": 51, "magnetic_order": "antiferromagnetic", "kind_of_order_is_decided_in_this_method": false}, "notes_on_the_results": {"notes": ["At Sb1 the calculation gives a contact hyperfine field of size 1.5 T.", "At Sb2 the calculation gives a contact hyperfine field of size 4.7 T.", "By Löwdin's projections, Sb1's valence shell holds 1.55 s and 3.80 p electrons, of which the p orbital along the axis of Vzz holds 1.26 electrons, and the two across it 1.27 each on average; Sb2's valence shell holds 1.56 s and 3.87 p electrons, of which the p orbital along the axis of Vzz holds 1.29 electrons, and the two across it 1.29 each on average. These counts move charge from anions to cations, so they compare only between sites with like neighbours, and to about 0.03 electron. In our tests an imbalance of under 0.2 electron followed the gradient poorly. In a few test crystals an s electron was worth about −19 mm/s of shift, and a p electron +1.", "The remaining notes are on the crystal's structure and ground state.", "The magnetic order is undecided, since the lowest states are too close to rank with confidence."]}, "run_times": {"this_property": ["r²SCAN single point with electric field gradients, 2 runs (12 atoms, spin-polarised): 35 s (432 k-points) and 54 s (1,024 k-points) on 16 vCPUs (AMD EPYC).", "r²SCAN single point (12 atoms, 432 k-points, spin-polarised): 41 s on 16 vCPUs (AMD EPYC).", "Together these used 35 vCPU-minutes."]}}